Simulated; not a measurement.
{"formula": "Mn4Zn2CN", "space_group": "P-3m1", "property": "magnetic ground state among collinear orders", "method": {"name": "r²SCAN", "program": "dft", "known_error": "On metals of V to Ni other than oxides and halides in our tests, it told rightly whether a magnet has a net moment or is an antiferromagnet in 82 of 96, made strong magnets' net moments 14% too large on average, and gave moments to 13 of 22 that have no magnetic order. Its competing phases and elements may have used any of our builds. Put on one zero, their energies agreed within 0.13 meV per atom in nine of ten, but about one magnetic run in fifty ended in another state."}, "notes": ["The moments are spins alone, and a site's is that within a sphere whose radius is about 0.4 of its atom's shortest bond.", "A label such as Mn1 counts that element's sites, in the structure's order.", "Plain r²SCAN's moments in the antiferromagnetic metals that we tested were about right where the measured ones are large, but 1 to 2 μB too high where those are about 2 μB or less. Plain r²SCAN also gives moments, small or large, to many metals that have no magnetic order.", "r²SCAN's large moments on Mn made several metals' volumes over 5% too large in our tests."], "caution": "Some of these results are doubtful; see the notes after them.", "structure": {"cell": {"a": 2.868, "c": 13.002}, "sites": [["Mn", "2d", "1/3", "2/3", 0.0859], ["Mn", "2d", "1/3", "2/3", 0.4113], ["Zn", "2d", "1/3", "2/3", 0.7531], ["C", "1a", 0, 0, 0], ["N", "1b", 0, 0, 0.5]], "relaxed_in": "r²SCAN", "starting_structure": "a calculated one from the Open Quantum Materials Database"}, "values": {"magnetic_order": "antiferromagnetic", "kind_of_order_is_decided_in_this_method": true, "net_moment_μB_per_formula_unit": 0.0, "site_moments_μB": {"Mn1": [2.49, -2.49], "Mn2": [3.05, -3.05]}, "list_of_orders": [{"order": "spins opposed in 1/3 of the Mn1–Mn1 pairs at 2.72 Å, 2/3 of the Mn2–Mn2 pairs at 2.78 Å, none at 3.97 Å and none of the Mn1–Mn2 pairs at 4.22 Å", "energy_meV_per_magnetic_atom": -66}, {"order": "spins opposed in 2/3 of the Mn1–Mn1 pairs at 2.72 Å, 2/3 of the Mn2–Mn2 pairs at 2.78 Å, none at 3.97 Å and none of the Mn1–Mn2 pairs at 4.22 Å", "energy_meV_per_magnetic_atom": -64}, {"order": "the ground state's order (spins opposed in 1/3 of the Mn1–Mn1 pairs at 2.72 Å, 1/3 of the Mn2–Mn2 pairs at 2.78 Å, all at 3.97 Å and none of the Mn1–Mn2 pairs at 4.22 Å)", "energy_meV_per_magnetic_atom": -52}, {"order": "parallel spins", "energy_meV_per_magnetic_atom": 0}]}, "ground_state": {"method": "r²SCAN", "program": "dft", "energy_above_hull_meV_per_atom": 44}, "notes_on_the_results": {"notes": ["By their coarse meshes of k-points, the list's energies can be several meV off.", "Spins are opposed in 1/3 of the Mn1–Mn1 pairs at 2.78 Å and in 1/3 of the Mn2–Mn2 pairs at 2.84 Å. The pairs that N bridges at over 140° are Mn–N–Mn at 4.04 Å (180°), all opposed.", "This is the lowest state found from 24 collinear starts. The list's distances and energies, per Mn, are from rougher runs with fewer k-points, on the structure relaxed from parallel spins. With the two compared states relaxed and with the full k-points, this state lies 92 meV per Mn below parallel spins. The order that is lowest in the list ends 3.1 meV per Mn above this one. The list leaves out further states, from −49 up.", "In its magnetic order, a distortion strains the crystal by up to 3.0% and shifts atoms by up to 0.06 Å, which is averaged out in the structure that is given. Before that averaging, Mn2 has 3 N (1 at 1.98 and 2 at 2.03 Å)."]}}